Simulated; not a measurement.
{"formula": "TaPtAl", "space_group": "I4mm", "property": "Bader charges", "method": {"name": "r²SCAN, with Bader's analysis of the density", "program": "our DFT code", "known_error": "In our tests on over 100 crystals, our DFT code's and VASP's mean charges of an element differed by 0.01 e in the median, and by about 0.3 e at most, in perchlorates, where our DFT code's match a calculation with all the electrons."}, "notes": ["A Bader charge is not an oxidation state: in a salt it's usually smaller, and in an alloy it also counts how the atoms share the space.", "Our own script averages the atoms' charges, and gives any maximum of the density on a bond between two like atoms of a non-metal or metalloid to those atoms.", "Electrons between the atoms, as in an electride, count as an atom's unless the density has a maximum there.", "The values leave out spin–orbit coupling."], "values": {"mean_charges_e": {"Ta": 0.31, "Pt": -1.75, "Al": 1.44}, "mean_basin_volumes_Å3": {"Ta": 17.2, "Pt": 21.7, "Al": 7.6}}, "structure": {"cell": {"a": 2.887, "c": 11.156}, "sites": [["Ta", "2a", 0, 0, 0], ["Pt", "2a", 0, 0, 0.3178], ["Al", "2a", 0, 0, 0.6718]], "relaxed_in": "r²SCAN", "starting_structure": "a calculated one from the Alexandria database"}, "ground_state": {"method": "r²SCAN", "program": "our DFT code", "energy_above_hull_meV_per_atom": 77, "magnetic_order": "none"}, "run_times": {"this_property": ["Our DFT code, r²SCAN single point with Bader charges (3 atoms, 4,608 k-points): 32 s on 4 vCPUs (Intel Xeon)."]}}